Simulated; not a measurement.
{"formula": "AgAlS2", "space_group": "I-42d", "property": "orbital make-up of the electronic states", "method": {"name": "r²SCAN, with Löwdin's projections of the states", "program": "our DFT code", "known_error": "In our tests on 61 crystals, our DFT code and VASP agreed within 0.05 eV on a centre and 1 point on a share nine times in ten, but another choice of orbitals often changes a share by 10 to 60% of itself, and typically moves a centre by 0.1 eV, or by 0.3 for an early metal's d and 0.7 for a metal's p."}, "notes": ["Our DFT code projects the states on free atoms' orbitals, made orthogonal by Löwdin's method, and our own script averages over energy, so counts and shares are approximate.", "A shell's centre is the mean energy of the middle 80% of its filled states, over all its element's atoms, and its marks are the means around their 10% and 90% points. Its count includes its share of the bonds, so a formally empty shell has one too.", "Energies are from the valence-band top, and states are counted down to −12 eV, or −17 for Al 3p and S 3p. A shell may have gaps between its marks, so its centre is a mean and needn't be a level. Weight in a distant band can pull a mark far out, and the centre too.", "The shares of the highest filled and the lowest empty state are means over any states that are degenerate with them. Those within 0.3 eV can differ, since a flatter band nearby can outweigh that state.", "The remaining notes are on the crystal's structure and ground state.", "r²SCAN puts Cu's and Ag's filled d levels too high, so such a compound's gap is typically 0.6 to 1.1 eV too narrow, and can close."], "caution": "Some of these results are doubtful; see the notes after them.", "values": {"filled_shells": {"Ag 4d": {"electrons_per_atom": 9.9, "centre_eV": -2.62, "lower_mark_eV": -3.9, "upper_mark_eV": -0.9}, "Al 3p": {"electrons_per_atom": 1.6, "centre_eV": null, "lower_mark_eV": null, "upper_mark_eV": -1.8}, "S 3p": {"electrons_per_atom": 4.9, "centre_eV": -2.93, "lower_mark_eV": -5.2, "upper_mark_eV": -0.5}}, "shares_within_0.3_eV_of_the_valence_band_top_percent": {"S 3p": 62, "Ag 4d": 33, "Al 3p": 2, "the rest": 3}, "shares_within_0.3_eV_of_the_conduction_band_bottom_percent": {"S 3p": 4, "Al 3p": 1, "the rest": 95}, "shares_of_the_highest_filled_state_percent": {"S 3p": 65, "Ag 4d": 31, "Al 3p": 2, "the rest": 2}, "shares_of_the_lowest_empty_state_percent": {"the rest": 100}}, "structure": {"cell": {"a": 5.731, "c": 10.342}, "sites": [["Ag", "4a", 0, 0, 0], ["Al", "4b", 0, 0, 0.5], ["S", "8d", 0.2952, 0.25, 0.125]], "relaxed_in": "r²SCAN", "starting_structure": "a measured one from the Crystallography Open Database"}, "ground_state": {"method": "r²SCAN", "program": "our DFT code", "energy_above_hull_meV_per_atom": 0, "magnetic_order": "none"}, "notes_on_the_results": {"notes": ["Part of Al 3p lies far down, among the s bands, which pull its lower mark down to −12.9 eV, and can pull its centre too, which comes out at −6.61 eV, so neither is given as a value.", "The rest of the states lies in shells that aren't named, such as most elements' outer s, or in no orbital, as between the atoms. At the conduction-band bottom it is so large that the named shells are a poor description. Most metals' empty p shells aren't projected on, so their neighbours' counts and shares take in part of that weight."]}, "run_times": {"this_property": ["Our DFT code, r²SCAN single point with density of states (8 atoms, 5×5×5 k-mesh, 11×11×11 k-mesh for the density of states): 11 s on 16 vCPUs (AMD EPYC)."]}}